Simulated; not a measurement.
{"formula": "Ni3Cu", "space_group": "Imm2", "property": "electric field gradients and quadrupole couplings", "method": {"name": "r²SCAN", "program": "our DFT code", "known_error": "In our tests on 74 crystals, none a known magnet or with a U, 83 quadrupole couplings lay typically 10% from the measured ones, but small ones can be far off, and in four salts with nearly degenerate d orbitals Fe's Mössbauer splittings were mostly 1.6 to 3 times too large."}, "notes": ["The gradients are for atoms at rest. Vzz is the tensor's principal value of largest size. A coupling is the size of eQVzz/h, for the isotope's tabulated quadrupole moment Q (Stone, IAEA, INDC(NDS)-0833, 2021). A site's number counts its element's sites in the structure's order.", "The gradients are those of the magnetic state, whose order, uneven filling of the orbitals or slight distortion can give a site a gradient or an asymmetry that the structure's symmetry forbids. Where it makes a site's atoms differ, the largest is given. An NQR line leaves out the hyperfine field of that order, which would split it.", "The remaining notes are on the crystal's structure and ground state.", "r²SCAN can give a metal moments that are too large, or that the real one lacks, and can choose the wrong order."], "caution": "Some of these results are doubtful; see the notes after them.", "values": {"sites": {"Ni1": {"Vzz_1e21_V_per_m2": -3.4, "asymmetry": 0.05, "isotope": "61Ni", "quadrupole_coupling_size_MHz": 13.3, "highest_NQR_line_MHz": 6.67}, "Ni2": {"Vzz_1e21_V_per_m2": -1.91, "asymmetry": 0.53, "isotope": "61Ni", "quadrupole_coupling_size_MHz": 7.49, "highest_NQR_line_MHz": 3.92}, "Cu": {"Vzz_1e21_V_per_m2": 0.58, "asymmetry": 0.73, "Vzz_axis": "along a (towards a neighbouring Cu)", "isotope": "63Cu", "quadrupole_coupling_size_MHz": 3.1, "highest_NQR_line_MHz": 1.68}}}, "structure": {"cell": {"a": 2.467, "b": 8.118, "c": 4.286}, "sites": [["Ni", "2a", 0, 0, 0], ["Ni", "4d", 0, 0.2528, 0.3344], ["Cu", "2b", 0, 0.5, 0.9984]], "relaxed_in": "r²SCAN", "starting_structure": "a calculated one from the Alexandria database"}, "ground_state": {"method": "r²SCAN", "program": "our DFT code", "energy_above_hull_meV_per_atom": 59, "magnetic_order": "ferromagnetic"}, "notes_on_the_results": {"notes": ["By Löwdin's projections, Cu's d orbitals hold 9.76 electrons, and dxy + dx²−y² − (dxz + dyz)/2 − dz² is −0.01, with z along the axis of Vzz. These counts move charge from anions to cations, so they compare only between sites with like neighbours, and to about 0.03 electron. A positive imbalance makes Vzz more positive, but uneven p orbitals, which aren't counted, often outweigh it.", "The gradient at Ni1 and Ni2 is less sure than the known error says. In our repeats of gradients over 0.3 × 10²¹ V/m² that passed our other checks, our DFT code's and VASP's sizes differed by over a quarter at 17 of 48 sites of Ni and 12 of 44 of Ir, against 4% of all others.", "At Ni1 and Ni2, a coarser mesh of k-points may change the gradient by up to a quarter, or by 0.04 × 10²¹ V/m² where it is small.", "The remaining notes are on the crystal's structure and ground state.", "Another structure of this formula, one from Alexandria in space group R-3m, lies 33 meV per atom below the crystal."]}, "run_times": {"this_property": ["Our DFT code, r²SCAN single point with electric field gradients, 2 runs (4 atoms, spin-polarised): 2.2 min (10,000 k-points) and 5.7 min (24,576 k-points) on 16 vCPUs (AMD EPYC).", "Our DFT code, r²SCAN single point (4 atoms, 5,184 k-points, spin-polarised): 84 s on 16 vCPUs (AMD EPYC).", "Together these used 2.5 vCPU-hours."]}}